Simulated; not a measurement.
{"formula": "FeCuZn4", "space_group": "C2/m", "property": "Bader charges", "method": {"name": "r²SCAN, with Bader's analysis of the density", "program": "our DFT code", "known_error": "In our tests on over 100 crystals, our DFT code's and VASP's mean charges of an element differed by 0.01 e in the median, and by about 0.3 e at most, in perchlorates, where our DFT code's match a calculation with all the electrons."}, "notes": ["A Bader charge is not an oxidation state: in a salt it's usually smaller, and in an alloy it also counts how the atoms share the space.", "Our own script averages the atoms' charges, and gives any maximum of the density on a bond between two like atoms of a non-metal or metalloid to those atoms.", "Electrons between the atoms, as in an electride, count as an atom's unless the density has a maximum there.", "The remaining notes are on the crystal's structure and ground state.", "r²SCAN puts the magnetic metals Cr, Fe and Co too low in energy beside many of their compounds, so one that has been made can seem unstable, most of all where that element is among its competing phases.", "r²SCAN can give a metal moments that are too large, or that the real one lacks, and can choose the wrong order."], "values": {"mean_charges_e": {"Fe": 0.08, "Cu": -0.18, "Zn": 0.03}, "mean_basin_volumes_Å3": {"Fe": 12.9, "Cu": 13.0, "Zn": 13.0}}, "structure": {"cell": {"a": 8.848, "b": 2.641, "c": 7.326, "beta": 114.26}, "sites": [["Fe", "2a", 0, 0, 0], ["Cu", "2c", 0, 0, 0.5], ["Zn", "4i", 0.3337, 0, 0.169], ["Zn", "4i", 0.3383, 0, 0.6667]], "relaxed_in": "r²SCAN", "starting_structure": "a calculated one from the Alexandria database"}, "ground_state": {"method": "r²SCAN", "program": "our DFT code", "energy_above_hull_meV_per_atom": 63, "magnetic_order": "antiferromagnetic"}, "notes_on_the_results": {"notes": ["The remaining notes are on the crystal's structure and ground state.", "The crystal's relaxation began in space group P-1 with 6 atoms in the primitive cell, and ended within 0.03 Å of the higher symmetry of space group C2/m."]}, "run_times": {"this_property": ["Our DFT code, r²SCAN single point with Bader charges (12 atoms, 624 k-points, spin-polarised): 37 s on 16 vCPUs (AMD EPYC)."]}}